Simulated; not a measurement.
{"formula": "C10H8CdN6Se2", "space_group": "P2_1/c", "property": "spin–orbit splittings at the band edges", "method": {"name": "r²SCAN with spin–orbit coupling", "program": "dft", "known_error": "In our tests on 11 semiconductors with no atom heavier than tellurium, r²SCAN's split-off energies were typically 5% under the measured ones (in Carrier and Wei, arXiv:cond-mat/0403409), while its gaps are usually too narrow, and its spin splittings have had only one test against measurement (Sakano et al., arXiv:1205.3005)."}, "notes": ["The bands, and so the gap, were made self-consistent with spin–orbit coupling, with no atom moved.", "The crystal has an inversion, which with time reversal keeps every level twofold, so no band's spins are split.", "Coordinates of k are in the reciprocal axes of the conventional cell.", "The remaining notes are on the crystal's structure and ground state.", "The gap in r²SCAN+rVV10 is typically 20 to 30% too narrow, by our tests."], "values": {"r²SCAN_gap_without_the_coupling_eV": 2.78, "r²SCAN_gap_with_the_coupling_eV": 2.76, "valence_top_at": "Γ", "conduction_bottom_at": "zone-boundary point k = (0.5, 0, 0)", "valence_spin_splitting_meV": 0, "valence_spin_splitting_coefficient_α_eV_Å": 0, "conduction_spin_splitting_meV": 0, "conduction_spin_splitting_coefficient_α_eV_Å": 0}, "structure": {"cell": {"a": 8.276, "b": 5.965, "c": 13.565, "beta": 92.72}, "sites": [["Cd", "2a", 0, 0, 0], ["C", "4e", 0.0964, 0.0122, 0.6134], ["C", "4e", 0.3016, 0.718, 0.9142], ["C", "4e", 0.3472, 0.0948, 0.9098], ["C", "4e", 0.4678, 0.1642, 0.1524], ["C", "4e", 0.4915, 0.0574, 0.8655], ["N", "4e", 0.1118, 0.1818, 0.5714], ["N", "4e", 0.2514, 0.5751, 0.4341], ["N", "4e", 0.4383, 0.6644, 0.8726], ["H", "4e", 0.2218, 0.583, 0.9344], ["H", "4e", 0.3063, 0.2619, 0.9271], ["H", "4e", 0.3563, 0.2056, 0.1872], ["H", "4e", 0.4306, 0.6947, 0.6536], ["Se", "4e", 0.0714, 0.7544, 0.6779]], "relaxed_in": "r²SCAN+rVV10", "starting_structure": "a measured one from the Crystallography Open Database"}, "ground_state": {"method": "r²SCAN+rVV10", "program": "dft", "energy_above_hull_meV_per_atom": 276, "magnetic_order": "none"}, "notes_on_the_results": {"notes": ["Without the coupling, neither edge is a threefold level that lies clear of the other bands, so no split-off energy is given.", "The remaining notes are on the crystal's structure and ground state.", "Its volume ends 6% smaller than in the measured structure from which it began. The calculation leaves out thermal and zero-point expansion."]}, "run_times": {"this_property": ["r²SCAN single point, 2 runs (54 atoms): 9 s (18 k-points) and 17 s (60 k-points) on 16 vCPUs (AMD EPYC).", "r²SCAN single point with band energies, 2 runs (54 atoms, 18 k-points): 14 s (bands at 22 k-points) and 23 s (bands at 42 k-points) on 16 vCPUs (AMD EPYC).", "r²SCAN+SOC single point with band energies (54 atoms, 18 k-points, with a search for the band edges over many further k-points): 33 s on 16 vCPUs (AMD EPYC).", "Together these used 26 vCPU-minutes."]}}